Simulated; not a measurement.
{"formula": "BaGe2S5", "space_group": "Fd-3m", "property": "Seebeck coefficient against doping and temperature", "of": {"carriers": "holes"}, "method": {"name": "Boltzmann equation at a constant relaxation time, on HSE06's bands with spin–orbit coupling, as our own script fitted them to its levels and r²SCAN's", "program": "The DFT code and BoltzTraP2 26.3.1", "known_error": "In our only tests with gaps over 1 eV in r²SCAN, on three oxides and TiCoSb, whose gaps reach 2.2 eV, it fell short of all 14 measured coefficients, typically by a third. Our checks add no k-points between the lines that a note describes, so a value can occasionally be off by several times what they show, above all where many bands cross near an edge, as in a supercell."}, "notes": ["Each mass is that of one parabolic band with as many holes and the same conductivity or Seebeck coefficient.", "While one sign of carrier conducts, the coefficient depends on how the relaxation time changes with energy, and not on its length. The second set of values has scattering in proportion to the density of states, which in doped crystals missed measurements by more, nearly always falling short, and sometimes had the wrong sign.", "The highest power factor is sought among the dopings of 10¹⁷ to 10²¹ per cm³ that give the coefficient the carriers' own sign, and leave the Fermi level within 0.5 eV of the gap.", "Doping only moves the Fermi level in the static crystal's bands, which is crude at 10²¹ per cm³. Phonon drag and polarons are left out, and whether the crystal can be so doped or so heated isn't calculated.", "The remaining notes are on the crystal's structure and ground state.", "The gap in r²SCAN+rVV10 is typically 20 to 30% too narrow, by our tests."], "structure": {"origin_choice": 2, "cell": {"a": 14.936}, "sites": [["Ba", "16c", 0, 0, 0], ["Ge", "32e", 0.2913, 0.2913, 0.2913], ["S", "32e", 0.2083, 0.2083, 0.2083], ["S", "48f", 0.4501, 0.125, 0.125]], "relaxed_in": "r²SCAN+rVV10", "starting_structure": "a measured one from the Crystallography Open Database"}, "values": {"net_doping_per_cm3": [1e+18, 1e+19, 1e+20, 1e+21], "seebeck_coefficient_microvolt_per_K": {"300 K": [620, 422, 228, 61], "600 K": [696, 497, 300, 117], "900 K": [742, 544, 346, 158]}, "seebeck_coefficient_with_scattering_by_density_of_states_microvolt_per_K": {"300 K": [572, 375, 186, 39], "600 K": [654, 455, 259, 75], "900 K": [697, 499, 301, 108]}, "conductivity_over_relaxation_time_1e18_per_ohm_m_s": {"300 K": [0.03, 0.3, 2.9, 22], "600 K": [0.023, 0.23, 2.3, 18], "900 K": [0.018, 0.18, 1.8, 15]}, "fermi_level_below_the_valence_band_top_eV": {"300 K": [-0.12, -0.06, 0.0, 0.11], "600 K": [-0.31, -0.19, -0.06, 0.09], "900 K": [-0.51, -0.34, -0.15, 0.05]}, "conductivity_mass_in_electron_masses": {"300 K": [0.95, 0.95, 0.98, 1.3], "600 K": [1.2, 1.2, 1.2, 1.5], "900 K": [1.6, 1.6, 1.6, 1.9]}, "seebeck_mass_in_electron_masses": {"300 K": [2.7, 2.7, 2.6, 2.1], "600 K": [2.4, 2.4, 2.4, 2.2], "900 K": [2.3, 2.3, 2.3, 2.2]}, "highest_power_factor_over_relaxation_time_1e10_W_per_m_K2_s": {"300 K": 17, "600 K": 29, "900 K": 38}, "doping_at_that_power_factor_per_cm3": {"300 K": 2e+20, "600 K": 4e+20, "900 K": 7e+20}, "seebeck_coefficient_at_that_power_factor_microvolt_per_K": {"300 K": 165, "600 K": 177, "900 K": 181}, "gap_of_these_bands_eV": 3.36}, "ground_state": {"method": "r²SCAN+rVV10", "program": "dft", "energy_above_hull_meV_per_atom": 0, "magnetic_order": "none"}, "notes_on_the_results": {"notes": ["The bands are r²SCAN's, corrected by a fit to HSE06's own levels at 33 k-points. Near the edges the fit misses a point that is left out of it by about 6 meV, on average.", "The bands have a gap of 3.36 eV, against a gap of 2.65 eV in r²SCAN with spin–orbit coupling.", "Within 0.3 eV of their top, the valence bands have maxima at L (4 valleys), at Γ (one valley, shared by 2 bands, 0.14 eV lower), at Γ (one valley, shared by 2 bands, 0.16 eV lower) and at Γ (one valley, shared by 2 bands, 0.25 eV lower). Valleys with a barrier of under 15 meV between them count as one. Where two bands cross, the interpolation can make the crossing look like a valley.", "The sums count the calculated bands' states within 1.2 eV of the band edges, with BoltzTraP2's limit on the Fermi function's argument (fd._FD_XMAX) set to 60. For the second set, our script finds the mean squared velocity at each energy in bins of 0.005 meV, on up to eight randomly shifted k-meshes.", "BoltzTraP2 interpolated the bands from 135 k-points that symmetry leaves distinct, and misses further points near the edges by about 1 meV. The crystal's lattice planes lie up to 8.6 Å apart, so each k-point near a band edge was put on a line of 16 across the zone, at right angles to those planes. As a check, the sums were repeated with lines of half as many, with other random shifts. That changes the given tables of Seebeck coefficients and conductivities by 1% or less, with a coefficient's size taken as at least 86 μV/K and at most 500."]}, "run_times": {"this_property": ["r²SCAN single point, 2 runs (32 atoms): 14 s (16 k-points) and 20 s (4×4×4 k-mesh) on 4 vCPUs (AMD EPYC).", "r²SCAN single point with band energies (32 atoms, 16 k-points, bands at 8 k-points): 11 s on 16 vCPUs (AMD EPYC).", "r²SCAN single point with band energies (32 atoms, 16 k-points, bands at 4 k-points): 21 s on 4 vCPUs (AMD EPYC).", "r²SCAN+SOC single point with band energies, 5 runs (32 atoms, 16 k-points): from 15 s (bands at 3 k-points) to 84 s (bands at 38 k-points) on 16 vCPUs (AMD EPYC), summing to 3.0 min.", "Gaussian-process model of a hybrid's correction to the bands, 3 runs: 1 to 2 s each on 4 vCPUs (AMD EPYC), summing to 4 s.", "HSE06+SOC single point with band energies, 5 runs (32 atoms, 2×2×2 k-mesh, bands at 6 k-points, light settings): 2.4 to 4.0 min each on 32 vCPUs (AMD EPYC), summing to 14 min.", "r²SCAN+SOC single point with band energies, 2 runs (32 atoms, 16 k-points): 3.8 min (bands at 50 k-points) and 4.1 min (bands at 49 k-points) on 16 vCPUs (Intel Xeon).", "BoltzTraP2, band interpolation and Boltzmann transport, 2 runs (32 atoms, 32 bands): 16 s (135 irreducible k-points) and 30 s (114 irreducible k-points) on 4 vCPUs (AMD EPYC).", "BoltzTraP2, band interpolation and search for valleys (32 atoms, 32 bands, 42 irreducible k-points): 2 s on 4 vCPUs (AMD EPYC).", "Together these used 11 vCPU-hours."]}}